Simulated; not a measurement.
{"formula": "Sm2Pt6P3", "space_group": "I4_1/amd", "property": "electric field gradients and quadrupole couplings", "method": {"name": "r²SCAN", "program": "our DFT code", "known_error": "In our tests on 74 crystals, 83 quadrupole couplings of various elements lay typically 10% from the measured ones, and within 25% four times in five, though small ones can be far off."}, "notes": ["The gradients are for atoms at rest. Vzz is the tensor's principal value of largest size. A site's number counts its element's sites in the structure's order.", "Spin–orbit coupling is left out, which can move the gradients at and beside Pt. In our tests it moved some heavy elements' by next to nothing, and Bi's in Bi₂Se₃ by over half.", "In our tests on five metals of lanthanides with 4f in the core, each relaxed in both codes, our DFT code's and VASP's gradients at atoms other than the lanthanide and Pt differed by up to a quarter, and small ones and their asymmetries by more.", "The remaining notes are on the crystal's structure and ground state.", "Sm is calculated as trivalent, with its 4f electrons held in the core, so their moment and levels are left out. Its PAW file is pslibrary's, regenerated with an added f projector that was set by agreement with VASP.", "The ground state's values with spin–orbit coupling are our DFT code's without it, plus the changes that VASP finds in r²SCAN, since our DFT code can't add it with our PAW files that hold 4f electrons in the core."], "caution": "Some of these results are doubtful; see the notes after them.", "values": {"sites": {"Sm": {"Vzz_1e21_V_per_m2": null}, "Pt1": {"Vzz_1e21_V_per_m2": null}, "Pt2": {"Vzz_1e21_V_per_m2": null}, "Pt3": {"Vzz_1e21_V_per_m2": null}, "P1": {"Vzz_1e21_V_per_m2": 1.38, "asymmetry": 0.0, "Vzz_axis": "along c"}, "P2": {"Vzz_1e21_V_per_m2": 0.7, "asymmetry": 0.81, "Vzz_axis": "at right angles to c"}}}, "structure": {"origin_choice": 2, "cell": {"a": 4.11, "c": 45.646}, "sites": [["Sm", "8e", 0, 0.25, 0.1745], ["Pt", "8e", 0, 0.25, 0.1007], ["Pt", "8e", 0, 0.25, 0.2747], ["Pt", "8e", 0, 0.25, 0.7726], ["P", "4a", 0, 0.75, 0.125], ["P", "8e", 0, 0.25, 0.0496]], "relaxed_in": "r²SCAN", "starting_structure": "a calculated one from the Materials Project"}, "ground_state": {"method": "r²SCAN", "program": "our DFT code", "energy_above_hull_meV_per_atom": 1, "magnetic_order_without_4f_moments": "none"}, "notes_on_the_results": {"notes": ["In 10²¹ V/m², Vzz comes out as −4.44 (asymmetry 0.17) at Sm. That isn't given as a value, since the 4f electrons are frozen as a round shell, which leaves out their own gradient.", "In 10²¹ V/m², Vzz comes out as +46.4 (asymmetry 0.51) at Pt1, +5.05 (asymmetry 0.09) at Pt2 and +5.02 (asymmetry 0.49) at Pt3. That isn't given as a value, since it's what is left of large parts that cancel, on which our codes have disagreed.", "At P2, a coarser mesh of k-points changes the gradient by 8%.", "By Löwdin's projections, P1's p orbital along the axis of Vzz holds 1.24 electrons, and the two across it 1.32 each on average; P2's p orbital along the axis of Vzz holds 1.20 electrons, and the two across it 1.21 each on average. These counts move charge from anions to cations, so they compare only between sites with like neighbours, and to about 0.03 electron. In our tests an imbalance of under 0.2 electron followed the gradient poorly.", "Where the asymmetry is near 1, Vzz's sign and axis say little."]}, "run_times": {"this_property": ["Our DFT code, r²SCAN single point with electric field gradients, 2 runs (22 atoms): 19 s (288 k-points) and 38 s (484 k-points) on 16 vCPUs (AMD EPYC).", "Our DFT code, r²SCAN single point (22 atoms, 288 k-points): 27 s on 16 vCPUs (AMD EPYC).", "Together these used 22 vCPU-minutes."]}}